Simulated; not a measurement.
{"formula": "Gd(NO3)(OH)2", "space_group": "P2_1", "property": "Mössbauer parameters", "of": {"nucleus": "155Gd"}, "method": {"name": "r²SCAN+rVV10", "program": "dft", "known_error": "In our tests its isomer shifts missed 17 measured ones by 0.02 mm/s on average, of a range of 0.7."}, "notes": ["The parameters are for atoms at rest. Velocities are for the γ ray of 86.5 keV. The coupling is eQVzz, for the ground level's tabulated quadrupole moment Q of +1270 mb (Stone, IAEA, INDC(NDS)-0833, 2021).", "The isomer shift is against a source in SmPd₃, from the density at the nucleus by a straight line that is fitted to the measured shifts of 17 sites. Thirteen of those sites are in closely related silicides, and none is in an oxide. In our tests on three metals, Vzz was 0.4 to 1.6 times the measured one.", "Spin–orbit coupling is left out, which can move the gradients at and beside Gd. In our tests it moved some heavy elements' by next to nothing, and Bi's in Bi₂Se₃ by over half.", "The gradients are those of the magnetic state, whose order, uneven filling of the orbitals or slight distortion can give a site a gradient or an asymmetry that the structure's symmetry forbids.", "Where the asymmetry is near 1, the signs and Vzz's axis say little.", "The remaining notes are on the crystal's structure and ground state.", "The gap in r²SCAN+rVV10 is typically 20 to 30% too narrow, by our tests.", "r²SCAN+rVV10 can choose the wrong magnetic order, or give one to a crystal that really has none."], "structure": {"cell": {"a": 6.245, "b": 3.71, "c": 7.663, "beta": 97}, "sites": [["Gd", "2a", 0.2362, 0, 0.4059], ["N", "2a", 0.28, 0.3772, 0.0686], ["H", "2a", 0.0999, 0.9968, 0.7613], ["H", "2a", 0.3337, 0.4795, 0.6909], ["O", "2a", 0.0229, 0.0049, 0.6437], ["O", "2a", 0.1546, 0.115, 0.0773], ["O", "2a", 0.3138, 0.5116, 0.9296], ["O", "2a", 0.3742, 0.4974, 0.2146], ["O", "2a", 0.3766, 0.4942, 0.574]], "relaxed_in": "r²SCAN+rVV10", "starting_structure": "a measured one from the Crystallography Open Database"}, "values": {"sites": {"Gd": {"isomer_shift_mm_per_s": 0.57, "quadrupole_coupling_mm_per_s": 3.85, "Vzz_1e21_V_per_m2": 8.76, "asymmetry": 0.98}}}, "ground_state": {"method": "r²SCAN+rVV10", "program": "dft", "energy_above_hull_meV_per_atom": 0, "magnetic_order": "antiferromagnetic"}, "notes_on_the_results": {"notes": ["At Gd the asymmetry is so near 1 that the quadrupole coupling and Vzz have no sign.", "No hyperfine field is given, since in our tests at Eu and Gd its contact part was 3 to 8 times the whole measured field."]}, "run_times": {"this_property": ["r²SCAN+rVV10 single point with electric field gradients (36 atoms, 120 k-points, spin-polarised): 2.8 min on 16 vCPUs (AMD EPYC)."]}}